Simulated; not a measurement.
{"formula": "Sn2Ta2O7", "space_group": "Fd-3m", "property": "the gap and the moments in a hybrid functional", "method": {"name": "a hybrid functional, starting from the crystal as relaxed in r²SCAN", "program": "dft", "settings": {"hybrid": "r2SCAN0"}, "run_in": "r²SCAN0", "as_run": ["The DFT code calculated the crystal as relaxed in r²SCAN, with no atom moved, in r²SCAN0, which has 25% exact exchange at every range, with the rest of exchange and correlation from r²SCAN."], "in_general": "Bands and any moments are made self-consistent in the hybrid from the ground state's magnetic order, with atoms held and without spin–orbit coupling. The less a crystal screens, the more exact exchange it needs. In our tests against 125 nonmagnetic solids' measured gaps, HSE06 was mostly nearer where PBE0 gave under 5 eV, which averaged 0.5 too wide. PBE0 was nearer above. Beyond 6.5 eV both fell short. The DFT code gives the levels and the moments, and our own scripts find the band edges among them."}, "notes": ["The DFT code calculated the crystal as relaxed in r²SCAN, with no atom moved, in r²SCAN0, which has 25% exact exchange at every range, with the rest of exchange and correlation from r²SCAN."], "structure": {"origin_choice": 2, "cell": {"a": 10.629}, "sites": [["Sn", "16c", 0, 0, 0], ["Ta", "16d", 0.5, 0.5, 0.5], ["O", "8a", 0.125, 0.125, 0.125], ["O", "48f", 0.4377, 0.125, 0.125]], "relaxed_in": "r²SCAN", "starting_structure": "a calculated one from the Materials Project"}, "values": {"band_gap_by_r²SCAN0_in_eV": 3.14}, "notes_on_the_results": {"notes": ["Band gap (r²SCAN0): 3.14 eV, indirect, from L to Γ. The least direct gap is 3.30 eV, at L. r²SCAN's own gap is 1.65 eV, and its least direct gap is 1.80 eV."]}, "run_times": {"this_calculation": ["r²SCAN0 single point with band energies (22 atoms, 3×3×3 k-mesh, bands at 3 k-points): 25 s on 16 vCPUs (AMD EPYC)."]}}